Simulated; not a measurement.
{"formula": "Y12MgCu6", "space_group": "Im-3", "property": "orbital make-up of the electronic states", "method": {"name": "r²SCAN, with Löwdin's projections of the states", "program": "our DFT code", "known_error": "In our tests on 61 crystals, our DFT code and VASP agreed within 0.05 eV on a centre and 1 point on a share nine times in ten, but another choice of orbitals often changes a share by 10 to 60% of itself, and typically moves a centre by 0.1 eV, or by 0.3 for an early metal's d and 0.7 for a metal's p."}, "notes": ["Our DFT code projects the states on free atoms' orbitals, made orthogonal by Löwdin's method, and our own script averages over energy, so counts and shares are approximate.", "A shell's centre is the mean energy of the middle 80% of its filled states, over all its element's atoms, and its marks are the means around their 10% and 90% points. Its count includes its share of the bonds, so a formally empty shell has one too.", "Energies are from the Fermi level, and states are counted down to −12 eV, or −17 for Y 4d. A shell may have gaps between its marks, so its centre is a mean and needn't be a level. Weight in a distant band can pull a mark far out, and the centre too.", "Densities of states are of both spins, and are converged to about 5%, except beside narrow peaks and in dips. Those at the Fermi level are averaged over about 0.1 eV, so beside a steep edge they take in its tail.", "The rest of the states lies in shells that aren't named, such as most elements' outer s, or in no orbital, as between the atoms. Most metals' empty p shells aren't projected on, so their neighbours' counts and shares take in part of that weight.", "The d shell of Y is wide enough to take in part of the neighbours' states, so its weight in the filled states and at the Fermi level can be too high."], "structure": {"cell": {"a": 9.924}, "sites": [["Y", "24g", 0, 0.1882, 0.2993], ["Mg", "2a", 0, 0, 0], ["Cu", "12e", 0.1221, 0, 0.5]], "relaxed_in": "r²SCAN", "starting_structure": "a calculated one from the Alexandria database"}, "values": {"filled_shells": {"Y 4d": {"electrons_per_atom": 2.1, "centre_eV": -1.27, "lower_mark_eV": -3.6, "upper_mark_eV": -0.2}, "Cu 3d": {"electrons_per_atom": 9.7, "centre_eV": -3.45, "lower_mark_eV": -3.9, "upper_mark_eV": -2.9}}, "states_at_the_fermi_level_per_eV_per_atom": 0.54, "mean_states_per_eV_per_atom_in_ranges_from_the_fermi_level": {"−1.5 to 0 eV": 0.8, "−0.3 to 0 eV": 1.14, "0 to 0.3 eV": 0.65, "0 to 1.5 eV": 1.05}, "shares_at_the_fermi_level_percent": {"Y 4d": 65, "Cu 3d": 3, "the rest": 32}, "states_at_the_fermi_level_per_eV_per_atom_of_its_element": {"Y 4d": 0.56, "Cu 3d": 0.058}}, "ground_state": {"method": "r²SCAN", "program": "our DFT code", "energy_above_hull_meV_per_atom": 17, "magnetic_order": "none"}, "notes_on_the_results": {"notes": ["Within 1.5 eV of the Fermi level the density of states, per eV and atom and averaged over about 0.1 eV, is highest (1.69) at +0.90 eV. Within 1.5 eV of the Fermi level it is lowest (0.34) at the lower end of that range."]}, "run_times": {"this_property": ["Our DFT code, r²SCAN single point with density of states (19 atoms, 5×5×5 k-mesh, 10×10×10 k-mesh for the density of states): 72 s on 16 vCPUs (Intel Xeon)."]}}